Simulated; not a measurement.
{"formula": "MnHfSb2O8", "space_group": "Cmmm", "property": "magnetocrystalline anisotropy and orbital moments", "method": {"name": "r²SCAN with spin–orbit coupling, in the projected form, by second variation", "program": "dft", "known_error": "On insulators with first-row d³ or high-spin d⁵ ions in our tests, it missed the measured anisotropy by up to 0.35 meV per magnetic atom. On eight of those in the DFT code, second variation missed by up to 0.13 meV, which was half of that crystal's measured value, and gave the wrong sign for one with a tiny anisotropy. r²SCAN has no unique form for spins that can tilt. On 60 random magnets with small cells, in the DFT code but with older PAW data and coarser k-meshes, the spin–orbit part in its multicollinear form, which we trust less, differed from the projected form's by a median of 21%, and had the other sign for 6. In the projected form, second variation came within 10% of self-consistent runs for 56 of the 58 of those that had both."}, "notes": ["These values belong to the calculated collinear order, which may well not be the real one, and another order would have others.", "In the calculated order, spins are opposed in half of the Mn–Mn pairs at 4.80 Å and in all at 6.29 Å. The real crystal's pattern can be another.", "Spin–orbit coupling is added to the collinear state by second variation. In r²SCAN the spin moments within atomic spheres are Mn ±4.18 μB. This calculation leaves out the U, so its moments and gap differ from the ground state's. Without spin–orbit coupling, and on a rough k-mesh, the gap is about 0.4 eV.", "With so heavy an element, second variation can be a third off a self-consistent result.", "The anisotropy is for 0 K, and includes the dipolar energy.", "The remaining notes are on the crystal's structure and ground state.", "In our tests on oxides of divalent Mn or Ni, the gap in r²SCAN with a U was mostly too narrow, by up to 1.8 eV.", "r²SCAN+U can choose the wrong magnetic order, or give one to a crystal that really has none."], "structure": {"cell": {"a": 6.668, "b": 6.902, "c": 6.286}, "sites": [["Mn", "2a", 0, 0, 0], ["Hf", "2d", 0, 0, 0.5], ["Sb", "4l", 0, 0.5, 0.2463], ["O", "4i", 0, 0.3145, 0], ["O", "4j", 0, 0.3108, 0.5], ["O", "8o", 0.2084, 0, 0.261]], "relaxed_in": "r²SCAN+U (U = 1.7 eV on Mn)", "starting_structure": "a calculated one from the Alexandria database"}, "values": {"anisotropy_constant_MJ_per_m3": 0.018, "anisotropy_energy_meV_per_magnetic_atom": 0.017, "easy_axis": "c", "hard_axis": "[1 −0.96 0]", "direction_is_clear_of_the_known_error": false}, "ground_state": {"method": "r²SCAN+U", "program": "dft", "energy_above_hull_meV_per_atom": 29, "magnetic_order": "antiferromagnetic"}, "notes_on_the_results": {"notes": ["The easiest direction comes out as c. Spins along [1 0.97 0] cost 0.0167 meV per magnetic atom more, and along [1 −0.96 0], the hardest, 0.0714. The barrier between the first two is K = 0.0184 MJ/m³, to within about 0.0004 from the k-points and their smearing. K is less than semilocal functionals usually miss by in an insulator, so which direction is easier isn't settled. The order has less symmetry than the crystal, and this is for the domain whose spins are reversed by the shortest step along [1 −1 0] and kept by that along [110].", "In meV per magnetic atom, the energy along [1 0.97 0] less that along c is made of +0.043 from spin–orbit coupling in second variation and −0.026 from the dipolar fields between the atoms (without a sample's shape). Half the change in each element's spin–orbit energy is Mn +0.023, Hf +0.011, Sb +0.006, O +0.002. That splits what two elements cause together equally between them, and would add up to the first part if second order were exact.", "Orbital moments projected on orthogonalised (Löwdin) atomic orbitals are all under 0.002 μB.", "The dipolar part is summed over the spin density of the run without spin–orbit coupling. It leaves out each atom's field on itself, taking an atom to be all the points that lie nearest to it. With touching spheres as the atoms, it would be −0.031 meV per magnetic atom, in place of −0.026.", "In its projected form, r²SCAN sees the spin density only along the direction that is being tested, so a tilt of the spins away from that direction has no exchange field.", "The finest k-mesh has 432 points, with a smearing of 0.05 eV. The directions are compared by their free energies at that smearing. The PAW data and the cutoff, of 594 eV, are the defaults of the DFT code."]}, "run_times": {"this_property": ["r²SCAN single point (24 atoms, 54 k-points, spin-polarised): 35 s on 4 vCPUs (Intel Xeon).", "NumPy and SciPy, dipolar sum over the spin density: 19 s on 4 vCPUs (Intel Xeon).", "r²SCAN single point with force-theorem magnetic anisotropy, continued from the converged state (24 atoms, 54 k-points, 432-point k-mesh for the non-self-consistent bands, spin-polarised): 5.4 min on 4 vCPUs (Intel Xeon).", "Together these used 25 vCPU-minutes."]}}